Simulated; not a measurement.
{"formula": "Y6Ir5Au", "space_group": "Immm", "property": "Mössbauer parameters", "of": {"nucleus": "193Ir"}, "method": {"name": "r²SCAN", "program": "dft", "known_error": "These runs use's own PAW data, which differ from the ground state's."}, "notes": ["Spin–orbit coupling is left out, which can move the gradients at and beside Ir and Au. In our tests it moved some heavy elements' by next to nothing, and Bi's in Bi₂Se₃ by over half."], "values": {"sites": {"Ir1": {"isomer_shift_mm_per_s": 1.61, "quadrupole_splitting_mm_per_s": null}, "Ir2": {"isomer_shift_mm_per_s": 1.38, "quadrupole_splitting_mm_per_s": -0.54, "Vzz_1e21_V_per_m2": -3.48, "asymmetry": 0.26, "Vzz_axis": "along b"}, "Ir3": {"isomer_shift_mm_per_s": 1.58, "quadrupole_splitting_mm_per_s": -0.65, "Vzz_1e21_V_per_m2": -4.22, "asymmetry": 0.11, "Vzz_axis": "along b"}}, "mean_isomer_shift_mm_per_s": 1.51}, "structure": {"cell": {"a": 4.915, "b": 6.753, "c": 14.75}, "sites": [["Y", "4g", 0, 0.2442, 0], ["Y", "8l", 0, 0.2525, 0.3305], ["Ir", "2b", 0, 0.5, 0.5], ["Ir", "4i", 0, 0, 0.166], ["Ir", "4j", 0.5, 0, 0.3336], ["Au", "2c", 0.5, 0.5, 0]], "relaxed_in": "r²SCAN", "starting_structure": "a guess, made by putting other elements into another crystal's structure, and relaxing or resizing it with learned potentials"}, "ground_state": {"method": "r²SCAN", "program": "dft", "energy_above_hull_meV_per_atom": 11, "magnetic_order": "none"}, "notes_on_the_results": {"notes": ["The parameters are for atoms at rest. Velocities are for the γ ray of 73 keV. The splitting has the sign of eQVzz, for the ground level's tabulated quadrupole moment Q of +751 mb (Stone, IAEA, INDC(NDS)-0833, 2021). A site's number counts its element's sites in the structure's order.", "At Ir1 the quadrupole splitting comes out as 0.57 mm/s in size. That isn't given as a value, since a coarser mesh of k-points changes it by 0.13 mm/s.", "By Löwdin's projections in the DFT code, Ir2's d orbitals hold 8.15 electrons, and dxy + dx²−y² − (dxz + dyz)/2 − dz² is +0.05, with z along the axis of Vzz; Ir3's d orbitals hold 8.17 electrons, and dxy + dx²−y² − (dxz + dyz)/2 − dz² is +0.08, with z along the axis of Vzz. These counts move charge from anions to cations, so they compare only between sites with like neighbours, and to about 0.03 electron. A positive imbalance makes Vzz more positive, but uneven p orbitals, which aren't counted, often outweigh it.", "The isomer shift is against Ir metal, from the density at the nucleus by a straight line that is fitted to the measured shifts of 7 sites. So few sites make the known error itself unsure, and five of them are complex ions, which we calculated in salts of our own choice."]}, "run_times": {"this_property": ["r²SCAN single point with electric field gradients (12 atoms, 960 k-points): 41 s on 4 vCPUs (AMD EPYC).", "r²SCAN single point with electric field gradients on a coarser k-mesh as a check (12 atoms, 432 k-points): 51 s on 4 vCPUs (Intel Xeon).", "r²SCAN single point (12 atoms, 432 k-points): 21 s on 16 vCPUs (Intel Xeon).", "Together these used 12 vCPU-minutes."]}}